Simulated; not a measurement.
{"series": "recombinative desorption, as the reaction changes (crystal: Si; face: (001)-2×1 in a cell of four dimers; cover of the other sites: H; site: neighbouring atoms of two dimers in one row)", "what_changes": "the reaction", "about": "These values are gathered from the members' own records, and the series may have further members that aren't given here. A pair of members is compared in the methods that have both. The methods disagree on it if two put it in opposite orders, each by more than any stated margin, and it's otherwise too close to tell if one is within that margin. Signs are counted likewise. A percentage is null where the mean size is within the margin. Agreement between methods doesn't show that they're right.", "quantities": [{"quantity": "the barrier from the lowest earlier minimum on the surface to the saddle, in eV", "methods_and_checks": [{"for": ["Cl* + H* → HCl(g), at neighbouring atoms of two dimers in one row (Si–Cl and Si–H)"], "about": "Plane-wave PAW DFT on slabs in the DFT code, with no zero-point terms. A learned potential proposed the structures, r²SCAN+rVV10 converged them, and any other method is a single point on those. This sort of step missed our check against measurements. Against 6 measured barriers to the desorption of H₂ from Si, Ge and diamond, and of HCl and HBr from Ge, with zero-point terms added and the lowest of our mechanisms for each, r²SCAN+rVV10 was off by 0.33 eV on average (15% of their mean size), and too high in 4. On the same structures the error was 0.34 eV (15%) in HSE06-D3(BJ), 0.43 eV (19%) in rev-vdW-DF2, 0.49 eV (21%) in RPBE. Of 8 differences over 0.3 eV between those cases, r²SCAN+rVV10 had the right sign in 8, and was off by 0.63 eV (39%) on average. Most of the references rest on desorption peaks with an assumed prefactor, and are uncertain by about 15%. The largest misses, on diamond, are each for one mechanism. RPBE has no dispersion term, so can put a state that dispersion binds, as it does a large adsorbed molecule, far too high. The methods' agreement is therefore also counted without it. A value “on a cluster” is a hybrid's on the slab, corrected to the named method on a cluster that is cut from it, and so isn't independent of that hybrid's."}, {"for": ["H* + H* → H₂(g), at neighbouring atoms of two dimers in one row (Si–H and Si–H)"], "about": "Plane-wave PAW DFT on slabs in the DFT code, with no zero-point terms. A learned potential proposed the structures, r²SCAN+rVV10 converged them, and any other method is a single point on those. This sort of step missed our check against measurements. Against 6 measured barriers to the desorption of H₂ from Si, Ge and diamond, and of HCl and HBr from Ge, with zero-point terms added and the lowest of our mechanisms for each, r²SCAN+rVV10 was off by 0.33 eV on average (15% of their mean size), and too high in 4. On the same structures the error was 0.34 eV (15%) in HSE06-D3(BJ), 0.43 eV (19%) in rev-vdW-DF2, 0.49 eV (21%) in RPBE. Of 8 differences over 0.3 eV between those cases, r²SCAN+rVV10 had the right sign in 8, and was off by 0.63 eV (39%) on average. Most of the references rest on desorption peaks with an assumed prefactor, and are uncertain by about 15%. The largest misses, on diamond, are each for one mechanism. RPBE has no dispersion term, so can put a state that dispersion binds, as it does a large adsorbed molecule, far too high. The methods' agreement is therefore also counted without it."}], "members": [{"member": "Cl* + H* → HCl(g), at neighbouring atoms of two dimers in one row (Si–Cl and Si–H)", "note": "Its own record lists a doubt. Its saddle is very loose, or another motion's.", "r²SCAN+rVV10": 3.13, "CCSD(T) on a cluster": 3.19, "HSE06-D3(BJ)": 3.07, "rev-vdW-DF2": 2.84, "RPBE": 2.83, "ωB97M-V on a cluster": 3.19}, {"member": "H* + H* → H₂(g), at neighbouring atoms of two dimers in one row (Si–H and Si–H)", "r²SCAN+rVV10": 2.34, "HSE06-D3(BJ)": 2.32, "rev-vdW-DF2": 2.09, "RPBE": 2.13}], "agreement": {"margin": 0.03, "all methods but CCSD(T) on a cluster and RPBE and ωB97M-V on a cluster": {"on_each_member's_sign": {"agree": 2, "disagree": 0}, "on_each_pair's_order": {"agree": 1, "disagree": 0}}, "all methods": {"on_each_member's_sign": {"agree": 2, "disagree": 0}, "on_each_pair's_order": {"agree": 1, "disagree": 0}}, "HSE06-D3(BJ) against r²SCAN+rVV10": {"on_each_member's_sign": {"agree": 2, "disagree": 0}, "on_each_pair's_order": {"agree": 1, "disagree": 0}, "mean_difference": -0.04, "mean_absolute_difference_as_percent_of_the_mean_size": 1.5, "mean_absolute_difference_in_changes_between_members_as_percent_of_their_mean_size": 5.1}, "rev-vdW-DF2 against r²SCAN+rVV10": {"on_each_member's_sign": {"agree": 2, "disagree": 0}, "on_each_pair's_order": {"agree": 1, "disagree": 0}, "mean_difference": -0.27, "mean_absolute_difference_as_percent_of_the_mean_size": 9.9, "mean_absolute_difference_in_changes_between_members_as_percent_of_their_mean_size": 5.1}, "RPBE against r²SCAN+rVV10": {"on_each_member's_sign": {"agree": 2, "disagree": 0}, "on_each_pair's_order": {"agree": 1, "disagree": 0}, "mean_difference": -0.255, "mean_absolute_difference_as_percent_of_the_mean_size": 9.3, "mean_absolute_difference_in_changes_between_members_as_percent_of_their_mean_size": 11.4}}}, {"quantity": "the largest rise on the whole way from the reactants to the products, any desorption included, in eV", "methods_and_checks": [{"for": ["Cl* + H* → HCl(g), at neighbouring atoms of two dimers in one row (Si–Cl and Si–H)"], "about": "Plane-wave PAW DFT on slabs in the DFT code, with no zero-point terms. A learned potential proposed the structures, r²SCAN+rVV10 converged them, and any other method is a single point on those. This sort of step missed our check against measurements. Against 6 measured barriers to the desorption of H₂ from Si, Ge and diamond, and of HCl and HBr from Ge, with zero-point terms added and the lowest of our mechanisms for each, r²SCAN+rVV10 was off by 0.33 eV on average (15% of their mean size), and too high in 4. On the same structures the error was 0.34 eV (15%) in HSE06-D3(BJ), 0.43 eV (19%) in rev-vdW-DF2, 0.49 eV (21%) in RPBE. Of 8 differences over 0.3 eV between those cases, r²SCAN+rVV10 had the right sign in 8, and was off by 0.63 eV (39%) on average. Most of the references rest on desorption peaks with an assumed prefactor, and are uncertain by about 15%. The largest misses, on diamond, are each for one mechanism. RPBE has no dispersion term, so can put a state that dispersion binds, as it does a large adsorbed molecule, far too high. The methods' agreement is therefore also counted without it. A value “on a cluster” is a hybrid's on the slab, corrected to the named method on a cluster that is cut from it, and so isn't independent of that hybrid's."}, {"for": ["H* + H* → H₂(g), at neighbouring atoms of two dimers in one row (Si–H and Si–H)"], "about": "Plane-wave PAW DFT on slabs in the DFT code, with no zero-point terms. A learned potential proposed the structures, r²SCAN+rVV10 converged them, and any other method is a single point on those. This sort of step missed our check against measurements. Against 6 measured barriers to the desorption of H₂ from Si, Ge and diamond, and of HCl and HBr from Ge, with zero-point terms added and the lowest of our mechanisms for each, r²SCAN+rVV10 was off by 0.33 eV on average (15% of their mean size), and too high in 4. On the same structures the error was 0.34 eV (15%) in HSE06-D3(BJ), 0.43 eV (19%) in rev-vdW-DF2, 0.49 eV (21%) in RPBE. Of 8 differences over 0.3 eV between those cases, r²SCAN+rVV10 had the right sign in 8, and was off by 0.63 eV (39%) on average. Most of the references rest on desorption peaks with an assumed prefactor, and are uncertain by about 15%. The largest misses, on diamond, are each for one mechanism. RPBE has no dispersion term, so can put a state that dispersion binds, as it does a large adsorbed molecule, far too high. The methods' agreement is therefore also counted without it."}], "members": [{"member": "Cl* + H* → HCl(g), at neighbouring atoms of two dimers in one row (Si–Cl and Si–H)", "note": "Its own record lists a doubt.", "r²SCAN+rVV10": 3.16, "CCSD(T) on a cluster": 3.19, "HSE06-D3(BJ)": 3.15, "rev-vdW-DF2": 3.1, "RPBE": 2.84, "ωB97M-V on a cluster": 3.19}, {"member": "H* + H* → H₂(g), at neighbouring atoms of two dimers in one row (Si–H and Si–H)", "r²SCAN+rVV10": 2.34, "HSE06-D3(BJ)": 2.33, "rev-vdW-DF2": 2.25, "RPBE": 2.13}], "agreement": {"margin": 0.03, "all methods but CCSD(T) on a cluster and RPBE and ωB97M-V on a cluster": {"on_each_member's_sign": {"agree": 2, "disagree": 0}, "on_each_pair's_order": {"agree": 1, "disagree": 0}}, "all methods": {"on_each_member's_sign": {"agree": 2, "disagree": 0}, "on_each_pair's_order": {"agree": 1, "disagree": 0}}, "HSE06-D3(BJ) against r²SCAN+rVV10": {"on_each_member's_sign": {"agree": 2, "disagree": 0}, "on_each_pair's_order": {"agree": 1, "disagree": 0}, "mean_difference": -0.01, "mean_absolute_difference_as_percent_of_the_mean_size": 0.4, "mean_absolute_difference_in_changes_between_members_as_percent_of_their_mean_size": 0.0}, "rev-vdW-DF2 against r²SCAN+rVV10": {"on_each_member's_sign": {"agree": 2, "disagree": 0}, "on_each_pair's_order": {"agree": 1, "disagree": 0}, "mean_difference": -0.075, "mean_absolute_difference_as_percent_of_the_mean_size": 2.7, "mean_absolute_difference_in_changes_between_members_as_percent_of_their_mean_size": 3.7}, "RPBE against r²SCAN+rVV10": {"on_each_member's_sign": {"agree": 2, "disagree": 0}, "on_each_pair's_order": {"agree": 1, "disagree": 0}, "mean_difference": -0.265, "mean_absolute_difference_as_percent_of_the_mean_size": 9.6, "mean_absolute_difference_in_changes_between_members_as_percent_of_their_mean_size": 13.4}}}, {"quantity": "the reaction energy, in eV", "methods_and_checks": [{"for": ["Cl* + H* → HCl(g), at neighbouring atoms of two dimers in one row (Si–Cl and Si–H)"], "about": "Plane-wave PAW DFT on slabs in the DFT code, with no zero-point terms. A learned potential proposed the structures, r²SCAN+rVV10 converged them, and any other method is a single point on those. This sort of step missed our check against measurements. Against 6 measured barriers to the desorption of H₂ from Si, Ge and diamond, and of HCl and HBr from Ge, with zero-point terms added and the lowest of our mechanisms for each, r²SCAN+rVV10 was off by 0.33 eV on average (15% of their mean size), and too high in 4. On the same structures the error was 0.34 eV (15%) in HSE06-D3(BJ), 0.43 eV (19%) in rev-vdW-DF2, 0.49 eV (21%) in RPBE. Of 8 differences over 0.3 eV between those cases, r²SCAN+rVV10 had the right sign in 8, and was off by 0.63 eV (39%) on average. Most of the references rest on desorption peaks with an assumed prefactor, and are uncertain by about 15%. The largest misses, on diamond, are each for one mechanism. RPBE has no dispersion term, so can put a state that dispersion binds, as it does a large adsorbed molecule, far too high. The methods' agreement is therefore also counted without it. A value “on a cluster” is a hybrid's on the slab, corrected to the named method on a cluster that is cut from it, and so isn't independent of that hybrid's."}, {"for": ["H* + H* → H₂(g), at neighbouring atoms of two dimers in one row (Si–H and Si–H)"], "about": "Plane-wave PAW DFT on slabs in the DFT code, with no zero-point terms. A learned potential proposed the structures, r²SCAN+rVV10 converged them, and any other method is a single point on those. This sort of step missed our check against measurements. Against 6 measured barriers to the desorption of H₂ from Si, Ge and diamond, and of HCl and HBr from Ge, with zero-point terms added and the lowest of our mechanisms for each, r²SCAN+rVV10 was off by 0.33 eV on average (15% of their mean size), and too high in 4. On the same structures the error was 0.34 eV (15%) in HSE06-D3(BJ), 0.43 eV (19%) in rev-vdW-DF2, 0.49 eV (21%) in RPBE. Of 8 differences over 0.3 eV between those cases, r²SCAN+rVV10 had the right sign in 8, and was off by 0.63 eV (39%) on average. Most of the references rest on desorption peaks with an assumed prefactor, and are uncertain by about 15%. The largest misses, on diamond, are each for one mechanism. RPBE has no dispersion term, so can put a state that dispersion binds, as it does a large adsorbed molecule, far too high. The methods' agreement is therefore also counted without it."}], "members": [{"member": "Cl* + H* → HCl(g), at neighbouring atoms of two dimers in one row (Si–Cl and Si–H)", "note": "Its own record lists a doubt.", "r²SCAN+rVV10": 3.16, "HSE06-D3(BJ)": 3.15, "rev-vdW-DF2": 3.1, "RPBE": 2.75}, {"member": "H* + H* → H₂(g), at neighbouring atoms of two dimers in one row (Si–H and Si–H)", "r²SCAN+rVV10": 2.31, "HSE06-D3(BJ)": 2.33, "rev-vdW-DF2": 2.25, "RPBE": 2.09}], "agreement": {"margin": 0.03, "all methods but RPBE": {"on_each_member's_sign": {"agree": 2, "disagree": 0}, "on_each_pair's_order": {"agree": 1, "disagree": 0}}, "all methods": {"on_each_member's_sign": {"agree": 2, "disagree": 0}, "on_each_pair's_order": {"agree": 1, "disagree": 0}}, "HSE06-D3(BJ) against r²SCAN+rVV10": {"on_each_member's_sign": {"agree": 2, "disagree": 0}, "on_each_pair's_order": {"agree": 1, "disagree": 0}, "mean_difference": 0.005, "mean_absolute_difference_as_percent_of_the_mean_size": 0.5, "mean_absolute_difference_in_changes_between_members_as_percent_of_their_mean_size": 3.5}, "rev-vdW-DF2 against r²SCAN+rVV10": {"on_each_member's_sign": {"agree": 2, "disagree": 0}, "on_each_pair's_order": {"agree": 1, "disagree": 0}, "mean_difference": -0.06, "mean_absolute_difference_as_percent_of_the_mean_size": 2.2, "mean_absolute_difference_in_changes_between_members_as_percent_of_their_mean_size": 0.0}, "RPBE against r²SCAN+rVV10": {"on_each_member's_sign": {"agree": 2, "disagree": 0}, "on_each_pair's_order": {"agree": 1, "disagree": 0}, "mean_difference": -0.315, "mean_absolute_difference_as_percent_of_the_mean_size": 11.5, "mean_absolute_difference_in_changes_between_members_as_percent_of_their_mean_size": 22.4}}}]}